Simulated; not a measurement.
{"formula": "BaAu9Zn3", "space_group": "C2/m", "property": "optical response and colour of a metal", "method": {"name": "r²SCAN", "program": "dft", "known_error": "In our tests on 21 metals, its reflectance near 633 nm missed the measured one by 4 percentage points in the median, but by 19 to 28 in copper, TiN and AuAl₂, and in an earlier test by 38 in VN."}, "notes": ["The spectrum is that of independent particles, without local fields or spin–orbit coupling. The free electrons' damping isn't calculated, but taken as 0.1 eV. The transitions between bands are smeared by 0.1 eV, and their lifetimes, which would smooth peaks and dips, are left out.", "A reflectance is a flat surface's at normal incidence, and the colour is that of its mirror reflection in daylight. They and ε are means over polarisations. The film is free-standing and has that mean ε, and the sunlight is AM1.5G. The sphere is far smaller than the wavelength, and a value for a range is a mean over photon energy.", "r²SCAN puts the filled d bands of Au too high, so any transitions from them begin too low, in a true metal by some tenths of an eV.", "The lowest plasmon is taken as the first energy at which ε₁ rises through zero with an ε₂ under 2, or under 5 if that zero is sharp."], "structure": {"cell": {"a": 5.429, "b": 13.734, "c": 6.861, "beta": 108.64}, "sites": [["Ba", "2a", 0, 0, 0], ["Au", "2c", 0, 0, 0.5], ["Au", "8j", 0.0825, 0.3856, 0.2237], ["Au", "8j", 0.1348, 0.1789, 0.3366], ["Zn", "2d", 0, 0.5, 0.5], ["Zn", "4e", 0.25, 0.25, 0]], "relaxed_in": "r²SCAN", "starting_structure": "a calculated one from the Alexandria database"}, "values": {"unscreened_plasma_energy_of_free_electrons_eV": 5.21, "least_unscreened_plasma_energy_over_polarisations_eV": 4.93, "polarisation_of_plasmon_and_onset": "none, as they are those of the mean ε", "lowest_plasmon_eV": null, "interband_onset_eV": null, "reflectance_percent": {"450 nm": 62, "550 nm": 72, "633 nm": 75, "650 nm": 75}, "permittivity_at_633_nm": {"ε1": -17, "ε2": 16}, "interband_ε2": {"0.5 eV": 86, "0.75 eV": 59, "1 eV": 44, "1.25 eV": 34, "1.5 eV": 30, "2 eV": 14, "3 eV": 6.1, "5 eV": 5.1}, "plasmonic_quality_−ε1/ε2_at_633_nm": 1.1, "colour_CIELAB": {"L*": 88, "a*": -2, "b*": 8, "C*": 8}, "sunlight_absorbed_by_an_opaque_piece_percent": 28, "daylight_through_a_10_nm_film_percent": 30, "width_of_hyperbolic_range_eV": 0.0, "absorption_of_a_small_sphere_in_water_um2_per_um3": {"400 to 700 nm": 25, "700 to 1350 nm": 3.4}, "mean_interband_ε2_from_800_to_2500_nm": 48}, "ground_state": {"method": "r²SCAN", "program": "dft", "energy_above_hull_meV_per_atom": 33, "magnetic_order": "none"}, "notes_on_the_results": {"notes": ["The free electrons' plasma energy is 5.21 eV (5.3 along b, 5.3 at 21° from c and 4.9 at 39° from a). The mean ε₁ first rises through zero at 6.60 eV, but with an ε₂ of 3.6 that is too damped to count as a plasmon. With such a loss a zero counts only if its width is under a fifth of its energy, and this one's width is more than that energy. The mean ε has no plasmon up to 21 eV.", "The mean ε₂ of the transitions between bands is already over 1 at 0.3 eV, the lowest energy that is looked at, so no onset is given.", "At 633 nm, depending on the polarisation, the reflectance runs from 73 to 75%, a contrast of 2 points.", "The absorption of a small sphere of it in water has no strong, clear peak between 0.5 and 5 eV, but rises to 84 μm² per μm³ by 5 eV. The sphere's plasmon needs ε₁ near −3.5 and a small ε₂.", "From 5.98 eV to 7.14 eV, ε₁ is negative for one polarisation and positive for another. But to count as hyperbolic it has to be larger in size than ε₂ in both, and no such range is 0.05 eV wide. Within that stretch it comes nearest at 6.65 eV, where ε is −0.22 + 3.4i nearly perpendicular to the bc plane and 0.25 + 3.8i at 5° from c."]}, "run_times": {"this_property": ["r²SCAN single point with independent-particle optics (13 atoms, 240 k-points, 186 bands, k·p interpolation between the k-points): 60 s on 16 vCPUs (AMD EPYC)."]}}